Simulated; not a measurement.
{"formula": "CsNiScF6", "space_group": "Imma", "property": "relaxed structure and formation energy", "method": {"name": "r²SCAN+U (U = 2.4 eV on Ni)", "program": "dft", "known_error": "On oxides and halides with a U in our tests, it missed measured formation enthalpies by 0.03 eV per atom and volumes by 1% on average. Its competing phases and elements may have used any of our builds. Put on one zero, their energies agreed within 0.13 meV per atom in nine of ten, but about one magnetic run in fifty ended in another state."}, "notes": ["A learned potential took the relaxation's first steps, and DFT finished it. No distortion of lower symmetry was looked for, except any that an order of spins or orbitals brings, so the crystal may be unstable against one.", "The hull is built from a list of measured and predicted phases of these elements, in the same method. Most of those were relaxed by a learned potential and then loosely by DFT, which in a few left the potential's cell as it was.", "The energies of the metals with a U, and of O₂, F₂ and Cl₂, each have a shift that is fitted to measured formation enthalpies.", "In our tests on fluorides of Cr and Co, the method favoured the metal's higher valence by about 0.2 eV per metal atom, which bears on the energy above the hull.", "A label such as F1 counts that element's sites, in the structure's order.", "The formation energy is relative to bcc Cs, Ni's fitted energy, hcp Sc (ferromagnetic in r²SCAN, unlike the real metal; the moments lower that metal by about 40 meV per Sc atom) and F₂'s fitted energy.", "Our list of phases has no other structure of this formula, so none was compared.", "Its gap is called direct or indirect in the zone of the magnetic cell, which is twice as large as the crystal's primitive cell and folds its bands.", "In our tests on five chlorides and bromides, the gap in r²SCAN with a U was up to 1.5 eV too narrow. We have tested no fluoride, whose gap may be several eV too narrow.", "r²SCAN+U can choose the wrong magnetic order, or give one to a crystal that really has none."], "values": {"formation_energy_eV_per_atom": -3.388, "energy_above_hull_meV_per_atom": 0, "band_gap_eV": 4.99, "gap_is_direct": true, "least_direct_gap_eV": 4.99, "density_g_per_cm3": 3.93, "volume_Å3_per_atom": 16.47, "magnetic_order": "antiferromagnetic", "kind_of_order_is_decided_in_this_method": true, "net_moment_μB_per_formula_unit": 0.0, "dimensions_of_bonding": 3, "is_polar": false, "nearest_neighbours_Å": {"Ni–F": 1.97, "Sc–F": 2.0, "Cs–F": 3.03}, "neighbours": {"Cs": "12 F at 3.03 to 3.71 Å [6 more F at 3.90 to 4.01 Å]", "Ni": "6 F (2 at 1.97 and 4 at 2.02 Å) [NiF₆ octahedron, angles 87 to 93°]", "Sc": "6 F (4 at 2.00 and 2 at 2.04 Å) [ScF₆ octahedron, angles 87 to 93°]", "F1": "2 Ni at 1.97 Å (139° apart) and 1 Cs at 3.03 Å", "F2": "2 Sc at 2.04 Å (137° apart) and 3 Cs (1 at 3.45 and 2 at 3.71 Å)", "F3": "1 Sc at 2.00 Å, 1 Ni at 2.02 Å (Sc–F–Ni 138°) and 2 Cs at 3.26 and 3.58 Å"}, "shortest_distances_of_other_pairs_Å": {"Ni–Ni": 3.69, "Ni–Sc": 3.74, "Sc–Sc": 3.8}, "lowest_mixture_of_other_formulas": [{"formula": "CsScF4", "space_group": "Pmmn", "share_of_atoms": 0.667, "formation_energy_eV_per_atom": -3.914, "structure_is_by_analogy": true}, {"formula": "NiF2", "space_group": "P4_2/mnm", "share_of_atoms": 0.333, "formation_energy_eV_per_atom": -2.309, "structure_is_from": "the Materials Project"}], "energy_above_that_mixture_meV_per_atom": -9}, "structure": {"cell": {"a": 7.382, "b": 7.603, "c": 10.566}, "sites": [["Cs", "4e", 0, 0.25, 0.6031], ["Ni", "4c", 0.25, 0.25, 0.25], ["Sc", "4a", 0, 0, 0], ["F", "4e", 0, 0.25, 0.316], ["F", "4e", 0, 0.25, 0.9291], ["F", "16j", 0.1965, 0.0595, 0.1224]], "relaxed_in": "r²SCAN+U (U = 2.4 eV on Ni)", "before_relaxation": {"source": "a calculated one from the Alexandria database", "space_group": "Imma", "cell": {"a": 7.463, "b": 7.688, "c": 10.687}, "sites": [["Cs", "4e", 0, 0.25, 0.6048], ["Ni", "4c", 0.25, 0.25, 0.25], ["Sc", "4a", 0, 0, 0], ["F", "4e", 0, 0.25, 0.3162], ["F", "4e", 0, 0.25, 0.9294], ["F", "16j", 0.1959, 0.059, 0.1224]]}}, "notes_on_the_results": {"notes": ["Through its 6 F, Ni shares corners with 2 Ni (Ni–F–Ni 139°) and 4 Sc. Through its 6 F, Sc shares corners with 4 Ni and 2 Sc (Sc–F–Sc 137°). That count leaves out Cs.", "The relaxed crystal is itself among the listed phases, one from Alexandria.", "Occupations of the d shells' natural orbitals, out of 1 for each spin, with U = 2.4 eV on Ni: Ni, majority 1.00 × 5 and minority 1.00 × 3, 0.11, 0.09."]}, "run_times": {"relaxation_and_ground_state": ["The learned potential PET-OMat, first guess at the structure, which DFT may not use (18 atoms): 8 s on 4 vCPUs (Intel Xeon).", "r²SCAN+U single point, 7 runs (18 atoms): from 13 s (3×3×3 k-mesh, light settings) to 30 s (4×4×4 k-mesh, spin-polarised, light settings) on 4 vCPUs, summing to 2.5 min.", "r²SCAN+U single point, 8 runs (spin-polarised): from 11 s (18 atoms, 128 k-points) to 38 s (36 atoms, 64 k-points) on 16 vCPUs, summing to 3.4 min.", "r²SCAN+U relaxation (18 atoms, 3×3×3 k-mesh, spin-polarised, 5 steps): 16 s on 16 vCPUs (Intel Xeon).", "r²SCAN+U single point with band energies, 2 runs (36 atoms, 64 k-points, spin-polarised): 57 s (bands at 8 k-points) and 75 s (bands at 42 k-points) on 16 vCPUs (Intel Xeon).", "Together these used 1.7 vCPU-hours."]}}